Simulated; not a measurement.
{"material": "amorphous Zr₀.₆Ca₀.₄O₁.₆ on GaN", "family": "amorphous insulators on GaN and silicon carbide", "design": {"channel": "GaN", "host": "Zr", "guest": "Ca", "share": 0.4, "nitrogen": 0}, "what": "one periodic stack of amorphous Zr₀.₆Ca₀.₄O₁.₆ and GaN(0001), with two interfaces", "formula": "Ca17Ga120Zr25H18N120O76", "method": "Quenched from the melt with the learned potential PET-MAD, and partly relaxed in r²SCAN with the channel's inner planes held. The barriers use this stack's line-up, HSE06 edges for the channel, and dielectric-dependent PBE0 edges for the vibrating glass. The channel is two mirrored halves, whose backs are capped with hydrogen and face each other across a gap.", "check_against_measurements": {"summary": "Barriers for holes were compared with 18 photoemission values from three groups, mostly of simple oxides on GaN. A change of insulator within one group's values was 0.63 eV off, against 1.03 eV for predicting no change, but among the metal oxides alone it was hardly better than predicting no change. Barriers for electrons failed the same check (1.6 eV off, no better than no change), and oxynitrides, the interface's own dipole and the other properties are unchecked.", "properties": {"barrier for holes": {"bar": "missed, with an error in a change of 0.63 eV, where 0.5 was allowed and predicting no change gives 1.03", "least_change_taken_as_resolved": "0.65 eV"}}, "failed": {"barrier for electrons": "an error in a change of 1.63 eV, against a bar of 0.50 and 1.60 for predicting no change"}}, "known_limit": "Against 12 measured cases on GaN and SiC, ten of this method's conduction edges were within about 0.8 eV, as often high as low. MgO's was about 3 eV too low, and that of an oxide of Al and Ti 1.5 eV too high. So a change in the barrier for electrons between insulators was no better than predicting none.", "caveats": ["By our own rule, a cell is partly crystallised if its cations' strongest Bragg peak is over half a perfect crystal's. Glassy ones have 0.15 to 0.4 of it, and some lie between.", "The hybrid's gaps of these glasses can miss those of real films by about 2 eV either way. Silica's is 9.9 eV against a measured 8.9 (Afanas'ev and Stesmans, 2000), and MgO's barriers on GaN are 2.3 eV for holes and 0.1 for electrons, against a measured 1.2 and 2.8 (Supardan and colleagues, 2019)."], "against_photoemission": "This very pair wasn't compared. In the check's ZrO₂ on GaN, the insulator's conduction edge over the channel's valence edge is 0.32 eV below one group's measured value, and the barrier for holes is 0.75 eV above one group's measured value. This design may miss by another amount.", "quench_ps": 13.8, "partly_crystallised": false, "strongest_bragg_peak_of_the_cations": 0.258, "barriers_ev": {"electrons": 0.797, "holes": 1.842}, "r2scan_gap_at_one_k_point_ev": 2.214, "largest_force_left_ev_angstrom": 0.28, "structure_from_learned_potential": {"lattice_angstrom": [[9.567, 5.524, 0.0], [-9.567, 5.524, 0.0], [0.0, 0.0, 47.003]], "sites_fractional": [["Ga", 0.0005, 0.496, 0.5945], ["Ga", 0.1562, 0.8295, 0.5991], ["Ga", 0.0031, 0.0049, 0.5998], ["Ga", 0.1667, 0.3295, 0.5948], ["Ga", 0.3339, 0.6671, 0.5961], ["Ga", 0.3442, 0.1698, 0.6008], ["Ga", 0.4985, 0.5025, 0.5954], ["Ga", 0.6746, 0.8354, 0.5989], ["Ga", 0.496, 0.9941, 0.597], ["Ga", 0.6711, 0.3347, 0.595], ["Ga", 0.826, 0.6575, 0.5967], ["Ga", 0.8329, 0.1663, 0.5976], ["N", 0.167, 0.6683, 0.5834], ["N", 0.3293, 0.9968, 0.5851], ["N", 0.1741, 0.1645, 0.5845], ["N", 0.3314, 0.5001, 0.5824], ["N", 0.5037, 0.8318, 0.5841], ["N", 0.5031, 0.3355, 0.5834], ["N", 0.6655, 0.6673, 0.5826], ["N", 0.8373, 0.0031, 0.584], ["N", 0.6636, 0.1628, 0.5835], ["N", 0.8361, 0.498, 0.5817], ["N", 0.9925, 0.8321, 0.5844], ["N", 0.9986, 0.3276, 0.5821], ["Ga", 0.167, 0.6678, 0.5419], ["Ga", 0.3322, 0.9998, 0.5429], ["Ga", 0.1678, 0.1651, 0.5426], ["Ga", 0.3332, 0.5003, 0.5412], ["Ga", 0.5013, 0.8333, 0.5422], ["Ga", 0.4995, 0.3328, 0.5419], ["Ga", 0.6669, 0.6674, 0.5417], ["Ga", 0.8343, 0.0003, 0.5425], ["Ga", 0.6665, 0.1659, 0.5418], ["Ga", 0.8335, 0.5002, 0.5408], ["Ga", 0.9991, 0.8336, 0.5427], ["Ga", 0.9993, 0.3318, 0.5412], ["N", 0.0, 0.5, 0.5281], ["N", 0.1667, 0.8333, 0.5281], ["N", 0.0, 0.0, 0.5281], ["N", 0.1667, 0.3333, 0.5281], ["N", 0.3333, 0.6667, 0.5281], ["N", 0.3333, 0.1667, 0.5281], ["N", 0.5, 0.5, 0.5281], ["N", 0.6667, 0.8333, 0.5281], ["N", 0.5, 0.0, 0.5281], ["N", 0.6667, 0.3333, 0.5281], ["N", 0.8333, 0.6667, 0.5281], ["N", 0.8333, 0.1667, 0.5281], ["Ga", 0.0, 0.5, 0.4864], ["Ga", 0.1667, 0.8333, 0.4864], ["Ga", 0.0, 0.0, 0.4864], ["Ga", 0.1667, 0.3333, 0.4864], ["Ga", 0.3333, 0.6667, 0.4864], ["Ga", 0.3333, 0.1667, 0.4864], ["Ga", 0.5, 0.5, 0.4864], ["Ga", 0.6667, 0.8333, 0.4864], ["Ga", 0.5, 0.0, 0.4864], ["Ga", 0.6667, 0.3333, 0.4864], ["Ga", 0.8333, 0.6667, 0.4864], ["Ga", 0.8333, 0.1667, 0.4864], ["N", 0.1667, 0.6667, 0.4728], ["N", 0.3333, 1.0, 0.4728], ["N", 0.1667, 0.1667, 0.4728], ["N", 0.3333, 0.5, 0.4728], ["N", 0.5, 0.8333, 0.4728], ["N", 0.5, 0.3333, 0.4728], ["N", 0.6667, 0.6667, 0.4728], ["N", 0.8333, 1.0, 0.4728], ["N", 0.6667, 0.1667, 0.4728], ["N", 0.8333, 0.5, 0.4728], ["N", 0.0, 0.8333, 0.4728], ["N", 1.0, 0.3333, 0.4728], ["Ga", 0.1667, 0.6667, 0.4312], ["Ga", 0.3333, 1.0, 0.4312], ["Ga", 0.1667, 0.1667, 0.4312], ["Ga", 0.3333, 0.5, 0.4312], ["Ga", 0.5, 0.8333, 0.4312], ["Ga", 0.5, 0.3333, 0.4312], ["Ga", 0.6667, 0.6667, 0.4312], ["Ga", 0.8333, 1.0, 0.4312], ["Ga", 0.6667, 0.1667, 0.4312], ["Ga", 0.8333, 0.5, 0.4312], ["Ga", 0.0, 0.8333, 0.4312], ["Ga", 1.0, 0.3333, 0.4312], ["N", 0.0, 0.5, 0.4175], ["N", 0.1667, 0.8333, 0.4175], ["N", 0.0, 0.0, 0.4175], ["N", 0.1667, 0.3333, 0.4175], ["N", 0.3333, 0.6667, 0.4175], ["N", 0.3333, 0.1667, 0.4175], ["N", 0.5, 0.5, 0.4175], ["N", 0.6667, 0.8333, 0.4175], ["N", 0.5, 0.0, 0.4175], ["N", 0.6667, 0.3333, 0.4175], ["N", 0.8333, 0.6667, 0.4175], ["N", 0.8333, 0.1667, 0.4175], ["Ga", 0.0, 0.5, 0.3759], ["Ga", 0.1667, 0.8333, 0.3759], ["Ga", 0.0, 0.0, 0.3759], ["Ga", 0.1667, 0.3333, 0.3759], ["Ga", 0.3333, 0.6667, 0.3759], ["Ga", 0.3333, 0.1667, 0.3759], ["Ga", 0.5, 0.5, 0.3759], ["Ga", 0.6667, 0.8333, 0.3759], ["Ga", 0.5, 0.0, 0.3759], ["Ga", 0.6667, 0.3333, 0.3759], ["Ga", 0.8333, 0.6667, 0.3759], ["Ga", 0.8333, 0.1667, 0.3759], ["N", 0.1667, 0.6667, 0.3623], ["N", 0.3333, 1.0, 0.3623], ["N", 0.1667, 0.1667, 0.3623], ["N", 0.3333, 0.5, 0.3623], ["N", 0.5, 0.8333, 0.3623], ["N", 0.5, 0.3333, 0.3623], ["N", 0.6667, 0.6667, 0.3623], ["N", 0.8333, 1.0, 0.3623], ["N", 0.6667, 0.1667, 0.3623], ["N", 0.8333, 0.5, 0.3623], ["N", 0.0, 0.8333, 0.3623], ["N", 1.0, 0.3333, 0.3623], ["H", 0.3333, 1.0, 0.3406], ["H", 0.1667, 0.1667, 0.3406], ["H", 0.3333, 0.5, 0.3406], ["H", 0.5, 0.8333, 0.3406], ["H", 0.6667, 0.6667, 0.3406], ["H", 0.6667, 0.1667, 0.3406], ["H", 0.8333, 0.5, 0.3406], ["H", 0.0, 0.8333, 0.3406], ["H", 1.0, 0.3333, 0.3406], ["Ga", 0.0039, 0.503, 0.0011], ["Ga", 0.1703, 0.8377, 0.0004], ["Ga", 0.0016, 0.0012, 0.0016], ["Ga", 0.166, 0.3289, 0.001], ["Ga", 0.333, 0.665, 0.9978], ["Ga", 0.3367, 0.1673, 0.0023], ["Ga", 0.5026, 0.5059, 0.0001], ["Ga", 0.6725, 0.8397, 0.0009], ["Ga", 0.5001, 0.001, 0.9969], ["Ga", 0.672, 0.3376, 0.9981], ["Ga", 0.8379, 0.6681, 0.9999], ["Ga", 0.8355, 0.1673, 0.9994], ["N", 0.1708, 0.6701, 0.0134], ["N", 0.3383, 0.0012, 0.0144], ["N", 0.1684, 0.1663, 0.0149], ["N", 0.3332, 0.5003, 0.0131], ["N", 0.5, 0.8327, 0.0118], ["N", 0.5061, 0.3391, 0.0127], ["N", 0.6715, 0.6705, 0.0135], ["N", 0.837, 0.0041, 0.0147], ["N", 0.6673, 0.1685, 0.012], ["N", 0.8357, 0.5015, 0.0135], ["N", 0.001, 0.8334, 0.0138], ["N", 0.0004, 0.3339, 0.0138], ["Ga", 0.1678, 0.6674, 0.055], ["Ga", 0.3345, 0.9997, 0.0553], ["Ga", 0.1668, 0.1666, 0.0559], ["Ga", 0.3335, 0.5007, 0.0549], ["Ga", 0.4994, 0.8334, 0.0542], ["Ga", 0.5017, 0.3346, 0.0548], ["Ga", 0.6676, 0.6672, 0.0551], ["Ga", 0.8338, 0.0008, 0.0557], ["Ga", 0.6662, 0.1666, 0.0541], ["Ga", 0.8332, 0.4999, 0.0551], ["Ga", 0.0001, 0.833, 0.0553], ["Ga", 0.9996, 0.333, 0.0552], ["N", 0.0, 0.5, 0.0689], ["N", 0.1667, 0.8333, 0.0689], ["N", 0.0, 0.0, 0.0689], ["N", 0.1667, 0.3333, 0.0689], ["N", 0.3333, 0.6667, 0.0689], ["N", 0.3333, 0.1667, 0.0689], ["N", 0.5, 0.5, 0.0689], ["N", 0.6667, 0.8333, 0.0689], ["N", 0.5, 0.0, 0.0689], ["N", 0.6667, 0.3333, 0.0689], ["N", 0.8333, 0.6667, 0.0689], ["N", 0.8333, 0.1667, 0.0689], ["Ga", 0.0, 0.5, 0.1105], ["Ga", 0.1667, 0.8333, 0.1105], ["Ga", 0.0, 0.0, 0.1105], ["Ga", 0.1667, 0.3333, 0.1105], ["Ga", 0.3333, 0.6667, 0.1105], ["Ga", 0.3333, 0.1667, 0.1105], ["Ga", 0.5, 0.5, 0.1105], ["Ga", 0.6667, 0.8333, 0.1105], ["Ga", 0.5, 0.0, 0.1105], ["Ga", 0.6667, 0.3333, 0.1105], ["Ga", 0.8333, 0.6667, 0.1105], ["Ga", 0.8333, 0.1667, 0.1105], ["N", 0.1667, 0.6667, 0.1241], ["N", 0.3333, 1.0, 0.1241], ["N", 0.1667, 0.1667, 0.1241], ["N", 0.3333, 0.5, 0.1241], ["N", 0.5, 0.8333, 0.1241], ["N", 0.5, 0.3333, 0.1241], ["N", 0.6667, 0.6667, 0.1241], ["N", 0.8333, 1.0, 0.1241], ["N", 0.6667, 0.1667, 0.1241], ["N", 0.8333, 0.5, 0.1241], ["N", 0.0, 0.8333, 0.1241], ["N", 1.0, 0.3333, 0.1241], ["Ga", 0.1667, 0.6667, 0.1658], ["Ga", 0.3333, 1.0, 0.1658], ["Ga", 0.1667, 0.1667, 0.1658], ["Ga", 0.3333, 0.5, 0.1658], ["Ga", 0.5, 0.8333, 0.1658], ["Ga", 0.5, 0.3333, 0.1658], ["Ga", 0.6667, 0.6667, 0.1658], ["Ga", 0.8333, 1.0, 0.1658], ["Ga", 0.6667, 0.1667, 0.1658], ["Ga", 0.8333, 0.5, 0.1658], ["Ga", 0.0, 0.8333, 0.1658], ["Ga", 1.0, 0.3333, 0.1658], ["N", 0.0, 0.5, 0.1794], ["N", 0.1667, 0.8333, 0.1794], ["N", 0.0, 0.0, 0.1794], ["N", 0.1667, 0.3333, 0.1794], ["N", 0.3333, 0.6667, 0.1794], ["N", 0.3333, 0.1667, 0.1794], ["N", 0.5, 0.5, 0.1794], ["N", 0.6667, 0.8333, 0.1794], ["N", 0.5, 0.0, 0.1794], ["N", 0.6667, 0.3333, 0.1794], ["N", 0.8333, 0.6667, 0.1794], ["N", 0.8333, 0.1667, 0.1794], ["Ga", 0.0, 0.5, 0.221], ["Ga", 0.1667, 0.8333, 0.221], ["Ga", 0.0, 0.0, 0.221], ["Ga", 0.1667, 0.3333, 0.221], ["Ga", 0.3333, 0.6667, 0.221], ["Ga", 0.3333, 0.1667, 0.221], ["Ga", 0.5, 0.5, 0.221], ["Ga", 0.6667, 0.8333, 0.221], ["Ga", 0.5, 0.0, 0.221], ["Ga", 0.6667, 0.3333, 0.221], ["Ga", 0.8333, 0.6667, 0.221], ["Ga", 0.8333, 0.1667, 0.221], ["N", 0.1667, 0.6667, 0.2346], ["N", 0.3333, 1.0, 0.2346], ["N", 0.1667, 0.1667, 0.2346], ["N", 0.3333, 0.5, 0.2346], ["N", 0.5, 0.8333, 0.2346], ["N", 0.5, 0.3333, 0.2346], ["N", 0.6667, 0.6667, 0.2346], ["N", 0.8333, 1.0, 0.2346], ["N", 0.6667, 0.1667, 0.2346], ["N", 0.8333, 0.5, 0.2346], ["N", 0.0, 0.8333, 0.2346], ["N", 1.0, 0.3333, 0.2346], ["H", 0.3333, 1.0, 0.2563], ["H", 0.1667, 0.1667, 0.2563], ["H", 0.3333, 0.5, 0.2563], ["H", 0.5, 0.8333, 0.2563], ["H", 0.6667, 0.6667, 0.2563], ["H", 0.6667, 0.1667, 0.2563], ["H", 0.8333, 0.5, 0.2563], ["H", 0.0, 0.8333, 0.2563], ["H", 1.0, 0.3333, 0.2563], ["O", 0.1675, 0.335, 0.6339], ["Zr", 0.0088, 0.6611, 0.7638], ["O", 0.2239, 0.4781, 0.7522], ["O", 0.6945, 0.0769, 0.6912], ["O", 0.0101, 0.5095, 0.9616], ["O", 0.8555, 0.4651, 0.8451], ["O", 0.7052, 0.5821, 0.6868], ["Ca", 0.6699, 0.1628, 0.934], ["O", 0.2013, 0.732, 0.7466], ["Zr", 0.6431, 0.1514, 0.6566], ["O", 0.085, 0.4675, 0.8578], ["O", 0.3117, 0.1842, 0.9092], ["Ca", 0.7886, 0.7596, 0.8087], ["O", 0.4897, 0.2072, 0.7427], ["O", 0.1496, 0.3172, 0.9617], ["O", 0.5384, 0.5886, 0.7409], ["O", 0.3504, 0.9561, 0.808], ["Ca", 0.3245, 0.8324, 0.9344], ["O", 0.6474, 0.5298, 0.9107], ["Zr", 0.0206, 0.3393, 0.7655], ["Zr", 0.7373, 0.5276, 0.8729], ["O", 0.2695, 0.2965, 0.8494], ["O", 0.9755, 0.495, 0.7927], ["Ca", 0.4823, 0.3428, 0.9364], ["O", 0.5891, 0.8286, 0.8072], ["Zr", 0.0677, 0.1605, 0.8254], ["Zr", 0.1798, 0.0226, 0.9392], ["O", 0.5344, 0.9103, 0.753], ["Zr", 0.8611, 0.0147, 0.9348], ["O", 0.3046, 0.6431, 0.9574], ["O", 0.3785, 0.7218, 0.6975], ["Ca", 0.7483, 0.9542, 0.8673], ["O", 0.9403, 0.8869, 0.7038], ["O", 0.0129, 0.0244, 0.6394], ["O", 0.5578, 0.4201, 0.853], ["O", 0.8261, 0.8503, 0.7569], ["O", 0.4904, 0.9874, 0.6371], ["O", 0.6645, 0.8214, 0.7004], ["O", 0.6989, 0.8392, 0.6374], ["O", 0.3318, 0.1673, 0.9637], ["Zr", 0.4464, 0.8524, 0.8275], ["Zr", 0.0304, 0.9943, 0.7387], ["Ca", 0.2921, 0.8295, 0.6626], ["O", 0.2404, 0.4136, 0.9029], ["O", 0.8266, 0.7257, 0.8563], ["O", 0.4959, 0.9971, 0.9578], ["Zr", 0.1868, 0.5828, 0.7181], ["O", 0.9973, 0.1871, 0.8642], ["Ca", 0.7279, 0.3517, 0.7375], ["O", 0.1907, 0.8975, 0.907], ["O", 0.8305, 0.1466, 0.9604], ["O", 0.0338, 0.0283, 0.9075], ["O", 0.8281, 0.5973, 0.7448], ["O", 0.2176, 0.1272, 0.7154], ["Ca", 0.3328, 0.3859, 0.727], ["Zr", 0.4218, 0.1732, 0.7048], ["O", 0.1954, 0.4235, 0.6931], ["O", 0.4384, 0.4934, 0.8068], ["Zr", 0.8954, 0.3083, 0.8765], ["Ca", 0.359, 0.9695, 0.7585], ["O", 0.2812, 0.6616, 0.82], ["Ca", 0.3123, 0.5182, 0.8522], ["O", 0.3266, 0.6603, 0.6367], ["Zr", 0.5788, 0.4231, 0.6577], ["O", 0.0073, 0.0046, 0.9618], ["O", 0.0008, 0.468, 0.6331], ["O", 0.7941, 0.6104, 0.6345], ["O", 0.5165, 0.5347, 0.9608], ["Ca", 0.831, 0.0083, 0.6674], ["O", 0.9937, 0.4252, 0.9128], ["Zr", 0.1611, 0.9343, 0.8141], ["O", 0.7571, 0.183, 0.8414], ["Zr", 0.0693, 0.5972, 0.8316], ["O", 0.1027, 0.003, 0.8501], ["O", 0.1188, 0.9099, 0.7652], ["O", 0.3879, 0.2031, 0.6398], ["Zr", 0.7707, 0.3146, 0.8115], ["O", 0.177, 0.8629, 0.9618], ["O", 0.5023, 0.8484, 0.8655], ["Ca", 0.4309, 0.6431, 0.7759], ["O", 0.683, 0.3349, 0.6352], ["O", 0.9941, 0.7316, 0.804], ["O", 0.7554, 0.8387, 0.9095], ["O", 0.7088, 0.8535, 0.9619], ["O", 0.9821, 0.4664, 0.7366], ["Zr", 0.725, 0.699, 0.7239], ["O", 0.9954, 0.1546, 0.7501], ["Zr", 0.4337, 0.3287, 0.8194], ["Zr", 0.0334, 0.8411, 0.8803], ["O", 0.1201, 0.8119, 0.6374], ["O", 0.0744, 0.3186, 0.8045], ["O", 0.9268, 0.6474, 0.9006], ["O", 0.4908, 0.5072, 0.6348], ["O", 0.4087, 0.9854, 0.6998], ["Zr", 0.5434, 0.9033, 0.7119], ["O", 0.6907, 0.3542, 0.9575], ["O", 0.8055, 0.1191, 0.9029], ["O", 0.4239, 0.3498, 0.6877], ["O", 0.7982, 0.2346, 0.7739], ["O", 0.1008, 0.6069, 0.6822], ["Zr", 0.1597, 0.4628, 0.9385], ["O", 0.6308, 0.2885, 0.6881], ["O", 0.8347, 0.6546, 0.959], ["O", 0.236, 0.1449, 0.804], ["O", 0.8954, 0.9907, 0.8133], ["O", 0.8073, 0.1604, 0.6372], ["O", 0.1377, 0.787, 0.85], ["Ca", 0.2076, 0.2016, 0.6621], ["Zr", 0.1658, 0.4901, 0.6544], ["Ca", 0.9338, 0.8112, 0.6567], ["O", 0.5983, 0.3115, 0.8021], ["Ca", 0.5264, 0.6863, 0.6627], ["O", 0.7498, 0.3564, 0.8983], ["Zr", 0.6865, 0.6813, 0.9395], ["Ca", 0.885, 0.5172, 0.6632], ["Zr", 0.1828, 0.2222, 0.8878], ["Zr", 0.8665, 0.501, 0.9328], ["Ca", 0.7563, 0.0006, 0.776]]}, "structure_after_r2scan": {"lattice_angstrom": [[9.567, 5.524, 0.0], [-9.567, 5.524, 0.0], [0.0, 0.0, 47.003]], "sites_fractional": [["Ga", 0.9949, 0.4988, 0.5949], ["Ga", 0.1644, 0.8367, 0.598], ["Ga", 0.9995, 0.0031, 0.5999], ["Ga", 0.1655, 0.3335, 0.5943], ["Ga", 0.3313, 0.6667, 0.5963], ["Ga", 0.3356, 0.1692, 0.6], ["Ga", 0.5001, 0.503, 0.5954], ["Ga", 0.6644, 0.8339, 0.5981], ["Ga", 0.4959, 0.9991, 0.5964], ["Ga", 0.6682, 0.3376, 0.5963], ["Ga", 0.8345, 0.6719, 0.5991], ["Ga", 0.8332, 0.1678, 0.5981], ["N", 0.1645, 0.6679, 0.5836], ["N", 0.3326, 0.0037, 0.5839], ["N", 0.1683, 0.1661, 0.5844], ["N", 0.3331, 0.5022, 0.5825], ["N", 0.4971, 0.8336, 0.5834], ["N", 0.4998, 0.334, 0.5837], ["N", 0.6679, 0.6696, 0.5836], ["N", 0.8333, 0.0018, 0.5845], ["N", 0.6656, 0.1679, 0.5841], ["N", 0.8313, 0.5038, 0.5831], ["N", 0.9993, 0.8382, 0.5841], ["N", 0.9964, 0.3317, 0.5824], ["Ga", 0.1667, 0.6675, 0.5419], ["Ga", 0.3329, 0.0009, 0.5423], ["Ga", 0.1668, 0.1651, 0.5425], ["Ga", 0.3337, 0.5007, 0.5412], ["Ga", 0.5001, 0.8334, 0.5418], ["Ga", 0.4994, 0.3326, 0.542], ["Ga", 0.6679, 0.6677, 0.5422], ["Ga", 0.834, 0.0002, 0.5426], ["Ga", 0.6669, 0.1668, 0.5421], ["Ga", 0.8327, 0.5012, 0.5417], ["Ga", 0.9996, 0.8342, 0.5426], ["Ga", 0.9989, 0.3324, 0.5413], ["N", 0.0, 0.5, 0.5281], ["N", 0.1667, 0.8333, 0.5281], ["N", 0.0, 0.0, 0.5281], ["N", 0.1667, 0.3333, 0.5281], ["N", 0.3333, 0.6667, 0.5281], ["N", 0.3333, 0.1667, 0.5281], ["N", 0.5, 0.5, 0.5281], ["N", 0.6667, 0.8333, 0.5281], ["N", 0.5, 0.0, 0.5281], ["N", 0.6667, 0.3333, 0.5281], ["N", 0.8333, 0.6667, 0.5281], ["N", 0.8333, 0.1667, 0.5281], ["Ga", 0.0, 0.5, 0.4864], ["Ga", 0.1667, 0.8333, 0.4864], ["Ga", 0.0, 0.0, 0.4864], ["Ga", 0.1667, 0.3333, 0.4864], ["Ga", 0.3333, 0.6667, 0.4864], ["Ga", 0.3333, 0.1667, 0.4864], ["Ga", 0.5, 0.5, 0.4864], ["Ga", 0.6667, 0.8333, 0.4864], ["Ga", 0.5, 0.0, 0.4864], ["Ga", 0.6667, 0.3333, 0.4864], ["Ga", 0.8333, 0.6667, 0.4864], ["Ga", 0.8333, 0.1667, 0.4864], ["N", 0.1667, 0.6667, 0.4728], ["N", 0.3333, 1.0, 0.4728], ["N", 0.1667, 0.1667, 0.4728], ["N", 0.3333, 0.5, 0.4728], ["N", 0.5, 0.8333, 0.4728], ["N", 0.5, 0.3333, 0.4728], ["N", 0.6667, 0.6667, 0.4728], ["N", 0.8333, 1.0, 0.4728], ["N", 0.6667, 0.1667, 0.4728], ["N", 0.8333, 0.5, 0.4728], ["N", 0.0, 0.8333, 0.4728], ["N", 1.0, 0.3333, 0.4728], ["Ga", 0.1667, 0.6667, 0.4312], ["Ga", 0.3333, 1.0, 0.4312], ["Ga", 0.1667, 0.1667, 0.4312], ["Ga", 0.3333, 0.5, 0.4312], ["Ga", 0.5, 0.8333, 0.4312], ["Ga", 0.5, 0.3333, 0.4312], ["Ga", 0.6667, 0.6667, 0.4312], ["Ga", 0.8333, 1.0, 0.4312], ["Ga", 0.6667, 0.1667, 0.4312], ["Ga", 0.8333, 0.5, 0.4312], ["Ga", 0.0, 0.8333, 0.4312], ["Ga", 1.0, 0.3333, 0.4312], ["N", 0.0, 0.5, 0.4175], ["N", 0.1667, 0.8333, 0.4175], ["N", 0.0, 0.0, 0.4175], ["N", 0.1667, 0.3333, 0.4175], ["N", 0.3333, 0.6667, 0.4175], ["N", 0.3333, 0.1667, 0.4175], ["N", 0.5, 0.5, 0.4175], ["N", 0.6667, 0.8333, 0.4175], ["N", 0.5, 0.0, 0.4175], ["N", 0.6667, 0.3333, 0.4175], ["N", 0.8333, 0.6667, 0.4175], ["N", 0.8333, 0.1667, 0.4175], ["Ga", 0.0, 0.5, 0.3759], ["Ga", 0.1667, 0.8333, 0.3759], ["Ga", 0.0, 0.0, 0.3759], ["Ga", 0.1667, 0.3333, 0.3759], ["Ga", 0.3333, 0.6667, 0.3759], ["Ga", 0.3333, 0.1667, 0.3759], ["Ga", 0.5, 0.5, 0.3759], ["Ga", 0.6667, 0.8333, 0.3759], ["Ga", 0.5, 0.0, 0.3759], ["Ga", 0.6667, 0.3333, 0.3759], ["Ga", 0.8333, 0.6667, 0.3759], ["Ga", 0.8333, 0.1667, 0.3759], ["N", 0.1667, 0.6667, 0.3623], ["N", 0.3333, 1.0, 0.3623], ["N", 0.1667, 0.1667, 0.3623], ["N", 0.3333, 0.5, 0.3623], ["N", 0.5, 0.8333, 0.3623], ["N", 0.5, 0.3333, 0.3623], ["N", 0.6667, 0.6667, 0.3623], ["N", 0.8333, 1.0, 0.3623], ["N", 0.6667, 0.1667, 0.3623], ["N", 0.8333, 0.5, 0.3623], ["N", 0.0, 0.8333, 0.3623], ["N", 1.0, 0.3333, 0.3623], ["H", 0.3333, 1.0, 0.3406], ["H", 0.1667, 0.1667, 0.3406], ["H", 0.3333, 0.5, 0.3406], ["H", 0.5, 0.8333, 0.3406], ["H", 0.6667, 0.6667, 0.3406], ["H", 0.6667, 0.1667, 0.3406], ["H", 0.8333, 0.5, 0.3406], ["H", 0.0, 0.8333, 0.3406], ["H", 1.0, 0.3333, 0.3406], ["Ga", 0.0027, 0.5009, 0.0009], ["Ga", 0.1692, 0.836, 0.0004], ["Ga", 0.0002, 0.9988, 0.0014], ["Ga", 0.1647, 0.3271, 0.0014], ["Ga", 0.331, 0.662, 0.9974], ["Ga", 0.3347, 0.1649, 0.0019], ["Ga", 0.5008, 0.503, 0.9999], ["Ga", 0.6711, 0.8363, 0.0004], ["Ga", 0.4981, 0.9977, 0.9968], ["Ga", 0.6702, 0.3348, 0.9981], ["Ga", 0.8359, 0.665, 0.9994], ["Ga", 0.8343, 0.1646, 0.9991], ["N", 0.1699, 0.6682, 0.0132], ["N", 0.3373, 0.9997, 0.0143], ["N", 0.167, 0.1639, 0.0149], ["N", 0.3321, 0.4985, 0.013], ["N", 0.4989, 0.8298, 0.0116], ["N", 0.5042, 0.3363, 0.0126], ["N", 0.6701, 0.6677, 0.0134], ["N", 0.8355, 0.0013, 0.0145], ["N", 0.6662, 0.1658, 0.0118], ["N", 0.8345, 0.4992, 0.0133], ["N", 0.9993, 0.8309, 0.0136], ["N", 0.9989, 0.3319, 0.0137], ["Ga", 0.1678, 0.6672, 0.0549], ["Ga", 0.3345, 0.9998, 0.0553], ["Ga", 0.1666, 0.1663, 0.0559], ["Ga", 0.3333, 0.5005, 0.0549], ["Ga", 0.4992, 0.833, 0.0541], ["Ga", 0.5014, 0.3342, 0.0547], ["Ga", 0.6676, 0.6671, 0.055], ["Ga", 0.8336, 0.0005, 0.0555], ["Ga", 0.6661, 0.1663, 0.0541], ["Ga", 0.8331, 0.4997, 0.055], ["Ga", 0.9997, 0.8327, 0.0552], ["Ga", 0.9992, 0.3327, 0.0552], ["N", 0.0, 0.5, 0.0689], ["N", 0.1667, 0.8333, 0.0689], ["N", 0.0, 0.0, 0.0689], ["N", 0.1667, 0.3333, 0.0689], ["N", 0.3333, 0.6667, 0.0689], ["N", 0.3333, 0.1667, 0.0689], ["N", 0.5, 0.5, 0.0689], ["N", 0.6667, 0.8333, 0.0689], ["N", 0.5, 0.0, 0.0689], ["N", 0.6667, 0.3333, 0.0689], ["N", 0.8333, 0.6667, 0.0689], ["N", 0.8333, 0.1667, 0.0689], ["Ga", 0.0, 0.5, 0.1105], ["Ga", 0.1667, 0.8333, 0.1105], ["Ga", 0.0, 0.0, 0.1105], ["Ga", 0.1667, 0.3333, 0.1105], ["Ga", 0.3333, 0.6667, 0.1105], ["Ga", 0.3333, 0.1667, 0.1105], ["Ga", 0.5, 0.5, 0.1105], ["Ga", 0.6667, 0.8333, 0.1105], ["Ga", 0.5, 0.0, 0.1105], ["Ga", 0.6667, 0.3333, 0.1105], ["Ga", 0.8333, 0.6667, 0.1105], ["Ga", 0.8333, 0.1667, 0.1105], ["N", 0.1667, 0.6667, 0.1241], ["N", 0.3333, 1.0, 0.1241], ["N", 0.1667, 0.1667, 0.1241], ["N", 0.3333, 0.5, 0.1241], ["N", 0.5, 0.8333, 0.1241], ["N", 0.5, 0.3333, 0.1241], ["N", 0.6667, 0.6667, 0.1241], ["N", 0.8333, 1.0, 0.1241], ["N", 0.6667, 0.1667, 0.1241], ["N", 0.8333, 0.5, 0.1241], ["N", 0.0, 0.8333, 0.1241], ["N", 1.0, 0.3333, 0.1241], ["Ga", 0.1667, 0.6667, 0.1658], ["Ga", 0.3333, 1.0, 0.1658], ["Ga", 0.1667, 0.1667, 0.1658], ["Ga", 0.3333, 0.5, 0.1658], ["Ga", 0.5, 0.8333, 0.1658], ["Ga", 0.5, 0.3333, 0.1658], ["Ga", 0.6667, 0.6667, 0.1658], ["Ga", 0.8333, 1.0, 0.1658], ["Ga", 0.6667, 0.1667, 0.1658], ["Ga", 0.8333, 0.5, 0.1658], ["Ga", 0.0, 0.8333, 0.1658], ["Ga", 1.0, 0.3333, 0.1658], ["N", 0.0, 0.5, 0.1794], ["N", 0.1667, 0.8333, 0.1794], ["N", 0.0, 0.0, 0.1794], ["N", 0.1667, 0.3333, 0.1794], ["N", 0.3333, 0.6667, 0.1794], ["N", 0.3333, 0.1667, 0.1794], ["N", 0.5, 0.5, 0.1794], ["N", 0.6667, 0.8333, 0.1794], ["N", 0.5, 0.0, 0.1794], ["N", 0.6667, 0.3333, 0.1794], ["N", 0.8333, 0.6667, 0.1794], ["N", 0.8333, 0.1667, 0.1794], ["Ga", 0.0, 0.5, 0.221], ["Ga", 0.1667, 0.8333, 0.221], ["Ga", 0.0, 0.0, 0.221], ["Ga", 0.1667, 0.3333, 0.221], ["Ga", 0.3333, 0.6667, 0.221], ["Ga", 0.3333, 0.1667, 0.221], ["Ga", 0.5, 0.5, 0.221], ["Ga", 0.6667, 0.8333, 0.221], ["Ga", 0.5, 0.0, 0.221], ["Ga", 0.6667, 0.3333, 0.221], ["Ga", 0.8333, 0.6667, 0.221], ["Ga", 0.8333, 0.1667, 0.221], ["N", 0.1667, 0.6667, 0.2346], ["N", 0.3333, 1.0, 0.2346], ["N", 0.1667, 0.1667, 0.2346], ["N", 0.3333, 0.5, 0.2346], ["N", 0.5, 0.8333, 0.2346], ["N", 0.5, 0.3333, 0.2346], ["N", 0.6667, 0.6667, 0.2346], ["N", 0.8333, 1.0, 0.2346], ["N", 0.6667, 0.1667, 0.2346], ["N", 0.8333, 0.5, 0.2346], ["N", 0.0, 0.8333, 0.2346], ["N", 1.0, 0.3333, 0.2346], ["H", 0.3333, 1.0, 0.2563], ["H", 0.1667, 0.1667, 0.2563], ["H", 0.3333, 0.5, 0.2563], ["H", 0.5, 0.8333, 0.2563], ["H", 0.6667, 0.6667, 0.2563], ["H", 0.6667, 0.1667, 0.2563], ["H", 0.8333, 0.5, 0.2563], ["H", 0.0, 0.8333, 0.2563], ["H", 1.0, 0.3333, 0.2563], ["O", 0.1583, 0.3432, 0.6332], ["Zr", 0.9892, 0.6343, 0.7632], ["O", 0.1986, 0.45, 0.7532], ["O", 0.6716, 0.0494, 0.6906], ["O", 0.0081, 0.5026, 0.9614], ["O", 0.8484, 0.4466, 0.8448], ["O", 0.6607, 0.5368, 0.6885], ["Ca", 0.6651, 0.1556, 0.9341], ["O", 0.1889, 0.7062, 0.7491], ["Zr", 0.6462, 0.1497, 0.6573], ["O", 0.0785, 0.459, 0.8576], ["O", 0.3052, 0.1721, 0.9079], ["Ca", 0.7775, 0.7268, 0.8062], ["O", 0.4212, 0.1872, 0.7432], ["O", 0.1471, 0.3119, 0.9623], ["O", 0.5144, 0.5714, 0.7415], ["O", 0.3258, 0.9373, 0.8086], ["Ca", 0.3193, 0.8247, 0.9337], ["O", 0.6313, 0.523, 0.9087], ["Zr", 0.9894, 0.3121, 0.7619], ["Zr", 0.7298, 0.5122, 0.8729], ["O", 0.2626, 0.3059, 0.8467], ["O", 0.9658, 0.4744, 0.7921], ["Ca", 0.4739, 0.3348, 0.9351], ["O", 0.5918, 0.8454, 0.8136], ["Zr", 0.0668, 0.1556, 0.824], ["Zr", 0.174, 0.0152, 0.939], ["O", 0.5223, 0.8839, 0.7553], ["Zr", 0.8554, 0.0065, 0.9344], ["O", 0.2995, 0.6352, 0.9571], ["O", 0.3701, 0.6987, 0.6988], ["Ca", 0.713, 0.9347, 0.8688], ["O", 0.9139, 0.8121, 0.7086], ["O", 0.0007, 0.017, 0.6399], ["O", 0.5522, 0.396, 0.8526], ["O", 0.7977, 0.8296, 0.7575], ["O", 0.4913, 0.0018, 0.6367], ["O", 0.6574, 0.8025, 0.7004], ["O", 0.6483, 0.8306, 0.6364], ["O", 0.3265, 0.1621, 0.9632], ["Zr", 0.4257, 0.8427, 0.8298], ["Zr", 0.9981, 0.9563, 0.7391], ["Ca", 0.312, 0.8253, 0.6627], ["O", 0.2325, 0.3966, 0.9026], ["O", 0.819, 0.7085, 0.8552], ["O", 0.4911, 0.9896, 0.9578], ["Zr", 0.171, 0.5666, 0.7177], ["O", 0.9879, 0.1744, 0.8627], ["Ca", 0.6628, 0.3252, 0.7456], ["O", 0.1784, 0.8842, 0.907], ["O", 0.8274, 0.1402, 0.9601], ["O", 0.027, 0.0206, 0.9076], ["O", 0.7937, 0.5688, 0.75], ["O", 0.1571, 0.0609, 0.7069], ["Ca", 0.3269, 0.3662, 0.7329], ["Zr", 0.3693, 0.1269, 0.7046], ["O", 0.1581, 0.405, 0.692], ["O", 0.4638, 0.4969, 0.8033], ["Zr", 0.8891, 0.2961, 0.8759], ["Ca", 0.3366, 0.9402, 0.7594], ["O", 0.2735, 0.6494, 0.82], ["Ca", 0.3083, 0.5269, 0.8598], ["O", 0.316, 0.6497, 0.6369], ["Zr", 0.5258, 0.3737, 0.6603], ["O", 0.0037, 0.9991, 0.9617], ["O", 0.979, 0.4732, 0.634], ["O", 0.851, 0.6774, 0.6377], ["O", 0.5131, 0.5265, 0.9606], ["Ca", 0.8037, 0.9745, 0.6644], ["O", 0.986, 0.4093, 0.9128], ["Zr", 0.134, 0.9233, 0.814], ["O", 0.7366, 0.1632, 0.8427], ["Zr", 0.0581, 0.5864, 0.8307], ["O", 0.1152, 0.0125, 0.853], ["O", 0.1017, 0.8909, 0.7647], ["O", 0.3564, 0.1979, 0.6397], ["Zr", 0.7667, 0.2939, 0.811], ["O", 0.1754, 0.8589, 0.9619], ["O", 0.4587, 0.8086, 0.8686], ["Ca", 0.4127, 0.6333, 0.7766], ["O", 0.6717, 0.3384, 0.6374], ["O", 0.9827, 0.7076, 0.8034], ["O", 0.7467, 0.8306, 0.9088], ["O", 0.7058, 0.845, 0.9615], ["O", 0.9642, 0.4544, 0.7358], ["Zr", 0.7034, 0.6685, 0.7238], ["O", 0.9728, 0.1306, 0.7471], ["Zr", 0.4337, 0.3247, 0.818], ["Zr", 0.0218, 0.8326, 0.8806], ["O", 0.1714, 0.8482, 0.6364], ["O", 0.9802, 0.2477, 0.8027], ["O", 0.9161, 0.6379, 0.9013], ["O", 0.498, 0.4985, 0.6347], ["O", 0.3841, 0.9514, 0.7066], ["Zr", 0.5332, 0.8796, 0.7138], ["O", 0.6868, 0.348, 0.9575], ["O", 0.7945, 0.1069, 0.9026], ["O", 0.3761, 0.3135, 0.6907], ["O", 0.7658, 0.2142, 0.7705], ["O", 0.0941, 0.6163, 0.6833], ["Zr", 0.1559, 0.453, 0.9383], ["O", 0.5742, 0.2399, 0.6885], ["O", 0.8286, 0.6456, 0.9587], ["O", 0.2362, 0.1455, 0.8037], ["O", 0.9484, 0.9596, 0.8091], ["O", 0.8119, 0.1608, 0.6379], ["O", 0.1176, 0.7751, 0.8495], ["Ca", 0.1749, 0.2058, 0.664], ["Zr", 0.1419, 0.4888, 0.6539], ["Ca", 0.0158, 0.8515, 0.663], ["O", 0.6015, 0.3059, 0.7992], ["Ca", 0.513, 0.6612, 0.6636], ["O", 0.7443, 0.3492, 0.8986], ["Zr", 0.6805, 0.6711, 0.9387], ["Ca", 0.8606, 0.5292, 0.6652], ["Zr", 0.1775, 0.2048, 0.885], ["Zr", 0.8636, 0.491, 0.9328], ["Ca", 0.7455, 0.9867, 0.7778]]}, "definitions": "The barrier for holes is the channel's valence edge less the insulator's, and that for electrons is the insulator's conduction edge less the channel's. By our own rule, the glass's valence edge passes over one filled level for every 20 anions, which in oxides usually puts it 0.2 to 0.7 eV under the highest, and with nitrogen can put it further. Its conduction edge passes over up to as many empty levels that are spread over fewer than ten atoms.", "run_times": ["r²SCAN and HSE06 on the channel's crystal (4 atoms): 11 s on 16 vCPUs (Intel Xeon).", "melt, quench and vibrations of the glass with PET-MAD, 6 runs (104 atoms): 931 to 984 s each on 4 vCPUs (Intel Xeon).", "r²SCAN relaxation of the glass in the DFT code, 6 runs (104 atoms): 106 to 472 s each on 16 vCPUs (AMD EPYC, Intel Xeon).", "levels of the glass in the DFT code, once with HSE06 and twice with dielectric-dependent PBE0, 6 runs (104 atoms): 231 to 384 s each on 16 vCPUs (AMD EPYC).", "melt and quench of the insulator on the channel with PET-MAD, 10 runs (286 atoms): 710 to 1,575 s each on 16 vCPUs (AMD EPYC, Intel Xeon).", "r²SCAN relaxation of the stack in the DFT code, 10 runs (376 atoms): 304 to 622 s each on 16 vCPUs (AMD EPYC, Intel Xeon)."]}